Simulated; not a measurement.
{"formula": "Na3LiSe2", "space_group": "P-4m2", "property": "effective masses", "method": {"name": "r²SCAN without spin–orbit coupling or phonons, as the bare bands' conductivity masses, averaged over each edge's carriers at 300 K", "program": "The DFT code and BoltzTraP2 26.3.1", "known_error": "In our tests against HSE06 with spin–orbit coupling, r²SCAN's mean masses were 8% off for the electrons of 12 semiconductors and 13% off for the holes of nine, which were mostly too light."}, "notes": ["A carrier's mass is the harmonic mean over directions.", "The distance to the next band is the least at one k-point, among the states within 0.1 eV of the edge.", "Spin–orbit coupling splits a degenerate valence top, and can make the holes' density-of-states mass lighter.", "The remaining notes are on the crystal's structure and ground state.", "The gap in r²SCAN is typically 20 to 30% too narrow, by our tests."], "structure": {"cell": {"a": 4.68, "c": 6.62}, "sites": [["Na", "1a", 0, 0, 0], ["Na", "1b", 0.5, 0.5, 0], ["Na", "1c", 0.5, 0.5, 0.5], ["Li", "1d", 0, 0, 0.5], ["Se", "2g", 0, 0.5, 0.2626]], "relaxed_in": "r²SCAN", "starting_structure": "a calculated one from the Open Quantum Materials Database"}, "values": {"electron_mass_mₑ": 0.28, "electron_density_of_states_mass_mₑ": 0.27, "effective_density_of_conduction_states_at_300_K_per_cm3": 3.6e+18, "conduction_bottom_at": "Γ", "distance_to_the_next_conduction_band_eV": 0.84, "hole_mass_mₑ": 2.1, "hole_masses_by_direction_mₑ": {"in the ab plane": 2.1, "along c": 2.2}, "hole_density_of_states_mass_mₑ": 7.1, "effective_density_of_valence_states_at_300_K_per_cm3": 4.8e+20, "valence_top_at": "Γ", "distance_to_the_next_valence_band_eV": 0.0}, "ground_state": {"method": "r²SCAN", "program": "dft", "energy_above_hull_meV_per_atom": 41, "magnetic_order": "none"}, "notes_on_the_results": {"notes": ["Two bands meet at the valence top, to within 5 meV."]}, "run_times": {"this_property": ["r²SCAN single point with band energies, 5 runs (6 atoms, 64 k-points): from 6 s (bands at 1 k-point) to 19 s (bands at 260 k-points) on 4 vCPUs, summing to 61 s.", "r²SCAN single point with band energies, 2 runs (6 atoms, 64 k-points, bands at 320 k-points): 8 to 12 s each on 16 vCPUs (Intel Xeon).", "BoltzTraP2, band interpolation and Boltzmann transport (6 atoms, 5 bands, 521 irreducible k-points): 17 s on 4 vCPUs (AMD EPYC).", "Together these used 11 vCPU-minutes."]}}